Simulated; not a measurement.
{"formula": "CrNbF6", "space_group": "P-1", "property": "electronic permittivity and Born charges", "method": {"name": "HSE06 perturbation theory, with the ions held, on the structure from r²SCAN+U (U = 1 eV on Cr), in its magnetic order", "program": "dft", "known_error": "In our tests of HSE06 on 15 magnetic insulators, beside four in which it gave no value or didn't finish, the electronic permittivity was typically 6% from the measured one, and no crystal's mean error was much over 10%, except in two compounds of Eu, whose values were 20 and 51% too high, but no tested crystal had a moment on a 4d or 5d metal."}, "notes": ["The indices and the reflectance, at normal incidence, hold well below the gap and above the vibrations, and the polarisability is by Clausius and Mossotti's relation. A single permittivity is a mean over directions, and the single index and the reflectance follow from the mean electronic permittivity. The principal indices are listed lowest first, and the birefringence is their spread.", "Tensors have x along a and y in the plane of a and b, and a Born tensor is that of the atom at its site's listed position, with a row for each direction of the field. An element's sites are numbered in the structure's order.", "The structure's stability wasn't tested in HSE06.", "The remaining notes are on the crystal's structure and ground state.", "r²SCAN+U can choose the wrong magnetic order, or give one to a crystal that really has none."], "caution": "Some of these results are doubtful; see the notes after them.", "structure": {"cell": {"a": 5.174, "b": 5.203, "c": 5.565, "alpha": 63.89, "beta": 89.95, "gamma": 62.65}, "sites": [["Cr", "1a", 0, 0, 0], ["Nb", "1f", 0.5, 0, 0.5], ["F", "2i", 0.1294, 0.1121, 0.2578], ["F", "2i", 0.2542, 0.1207, 0.7571], ["F", "2i", 0.4065, 0.4499, 0.2747]], "relaxed_in": "r²SCAN+U (U = 1 eV on Cr)", "starting_structure": "a calculated one from the Alexandria database"}, "values": {"electronic_permittivity": 2.44, "refractive_index": 1.56, "principal_refractive_indices": [1.534, 1.548, 1.603], "birefringence": 0.069, "reflectance_below_the_gap": 0.048, "electronic_polarisability_Å3_per_formula_unit": 8.95, "electronic_permittivity_tensor": [[2.36, 0.01, 0.01], [0.01, 2.46, -0.09], [0.01, -0.09, 2.49]], "born_charges_e": [{"site": "Cr", "mean": 2.39, "tensor": [[2.48, 0.35, -0.01], [-0.2, 2.11, 0.24], [-0.07, 0.25, 2.59]]}, {"site": "Nb", "mean": 4.65, "tensor": [[4.47, -0.21, -0.19], [0.42, 4.74, -0.35], [-0.03, -0.34, 4.72]]}, {"site": "F1", "mean": -1.16, "tensor": [[-1.51, -0.33, -0.78], [-0.35, -0.74, -0.29], [-0.79, -0.27, -1.22]]}, {"site": "F2", "mean": -1.16, "tensor": [[-1.25, 0.45, 0.73], [0.45, -0.98, -0.48], [0.71, -0.48, -1.25]]}, {"site": "F3", "mean": -1.2, "tensor": [[-0.71, -0.2, 0.15], [-0.21, -1.71, 0.82], [0.13, 0.8, -1.19]]}]}, "ground_state": {"method": "r²SCAN+U", "program": "dft", "energy_above_hull_meV_per_atom": 30, "magnetic_order": "antiferromagnetic", "kind_of_order_is_decided_in_this_method": false}, "notes_on_the_results": {"notes": ["Where the gap without exact exchange is narrow or closed, as it is here, HSE06's electronic permittivity can be far off.", "The remaining notes are on the crystal's structure and ground state.", "The magnetic order is undecided, since the lowest states are too close to rank with confidence.", "The gap depends on the order: in r²SCAN+U and on the same k-points, another state, with a net moment of 5.0 μB per formula unit, has a gap that is 0.15 eV narrower.", "The crystal has moments on Nb, which has no U, and in our tests on such compounds the gap in r²SCAN+U was typically a third of HSE06's."]}, "run_times": {"this_property": ["HSE06 single point (16 atoms, 36 k-points, spin-polarised): 4.6 min on 16 vCPUs (Intel Xeon).", "HSE06 DFPT permittivity and Born charges with their ground state (16 atoms, 36 k-points, further k-points of its own for the field's response, spin-polarised): 6.2 min on 32 vCPUs (Intel Xeon).", "Together these used 4.5 vCPU-hours."]}}